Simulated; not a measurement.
{"formula": "NH4Y(C2O4)(SO4)·H2O", "space_group": "P2_1/c", "property": "point defect", "of": {"defect": "F on O's site", "site": ["O", "4e", 0.1844, 0.0832, 0.9528]}, "method": {"name": "DD-RSH-CAM supercell at one k-point, with the atoms held where r²SCAN+rVV10 left them after a search in PBEsol, and corrected for its size", "program": "VASP 6.6.1, with our DFT code for the band gap and the permittivities, and pydefect 0.10.1 for the correction", "known_error": "Seventeen donors' levels were 0.19 eV from measured ones on average, but the six deeper than 0.1 eV were 0.4 off and the worst 1.7."}, "notes": ["VASP then ran DD-RSH-CAM on four of the defect's structures and on the perfect cell, with the atoms held. Those are the states that were stable in r²SCAN or might become so, and the hybrid hasn't tested any other charge. The valence-band top is the perfect cell's highest level, moved by r²SCAN's step from its k-point to the true top, and the gap of 8.0 eV is DD-RSH-CAM's by our DFT code. DD-RSH-CAM's share of exact exchange falls from 100% at short range to 37% at long range, which is the inverse of the crystal's electronic permittivity, and is half way between at 0.3 Å.", "Only the nearest neighbours are listed, so longer bonds may be left out.", "The remaining notes are on the crystal's structure and ground state.", "The gap in r²SCAN+rVV10 is typically 20 to 30% too narrow, by our tests."], "caution": "Some of these results are doubtful; see the notes after them.", "structure": {"cell": {"a": 6.527, "b": 8.508, "c": 14.567, "beta": 113.03}, "sites": [["N", "4e", 0.0379, 0.156, 0.3061], ["H", "4e", 0.0403, 0.0309, 0.9253], ["H", "4e", 0.0349, 0.5932, 0.258], ["H", "4e", 0.0838, 0.6884, 0.1685], ["H", "4e", 0.1139, 0.2489, 0.7896], ["H", "4e", 0.1524, 0.086, 0.3586], ["H", "4e", 0.2771, 0.0277, 0.9242], ["Y", "4e", 0.3309, 0.244, 0.5875], ["C", "4e", 0.365, 0.531, 0.7334], ["C", "4e", 0.4138, 0.036, 0.7793], ["S", "4e", 0.2671, 0.6669, 0.0268], ["O", "4e", 0.0522, 0.7384, 0.963], ["O", "4e", 0.1844, 0.0832, 0.9528], ["O", "4e", 0.2155, 0.0523, 0.1711], ["O", "4e", 0.2558, 0.0051, 0.5062], ["O", "4e", 0.266, 0.1262, 0.7236], ["O", "4e", 0.3134, 0.6939, 0.1329], ["O", "4e", 0.3499, 0.6076, 0.8038], ["O", "4e", 0.3968, 0.5528, 0.3452], ["O", "4e", 0.4461, 0.7392, 1.0032]], "relaxed_in": "r²SCAN+rVV10", "starting_structure": "a calculated one from the Materials Project"}, "values": {"host_band_gap_eV": 8.03, "stable_charges": [1, 0, -1], "transition_levels": [{"charges": "+1/0", "above_valence_band_eV": 5.47, "below_conduction_band_eV": 2.56}, {"charges": "0/-1", "above_valence_band_eV": 5.93, "below_conduction_band_eV": 2.09}]}, "ground_state": {"method": "r²SCAN+rVV10", "program": "our DFT code", "energy_above_hull_meV_per_atom": 12, "magnetic_order": "none"}, "notes_on_the_results": {"notes": ["Charges from +3 to −1 were calculated, in a supercell of 160 atoms whose images lie 10.7 Å apart. There, at one mean-value k-point, away from Γ, VASP relaxed 21 defect structures with PBEsol, and then, with r²SCAN+rVV10, the best at each charge that the defect held. A relaxation stops, often at its first step in the second functional, once it is predicted to gain under 4 meV more in the first or 8 meV in the second, and that gain is counted. One that runs out of steps may have up to 50 meV left. The size correction (after Kumagai and Oba) uses a static permittivity of 6.4 to 9.0 by axis. Of three sites it is on the one that is lowest at a charge of +1, by 0.22 and 0.76 eV in PBEsol. Its other charges were started only there, and on another site its levels may differ. Of the nine sites that O has, only three were calculated.", "As the Fermi level rises through the gap, the defect's charge goes from +1 to 0, then −1. (+1/0) lies 5.47 eV above the valence-band top and 2.56 eV below the conduction-band bottom. (0/−1) lies 5.93 eV above the valence-band top and 2.09 eV below the conduction-band bottom.", "Counting from the valence-band top, the study from r²SCAN+rVV10's energies, in HSE06's gap of 5.2 eV, has (+1/0) at 2.92 eV; (0/−1) unsettled at 4.67 eV. That puts (+1/0) 2.31 eV below HSE06's conduction-band bottom. That study's energy at a charge of 0 isn't plain r²SCAN's, whose self-interaction tends to spread a carrier. The trapped electron's energy is taken from its orbital, as calculated in the same structure without that carrier. Not all of that study's levels are settled.", "At a charge of +1, it has 2 H at 1.36 Å, where O had 2 H at 0.98 Å. At a charge of 0, with one unpaired electron and 71% of the atoms' spin on two C and one O, it has 1 H at 1.30 Å, where O had 2 H at 0.98 Å (of which 1 H is now 1.61 Å away). At a charge of −1, it has 1 Y at 2.07 Å and 4 H at 2.15 to 2.26 Å, where O had 2 H at 0.98 Å, and lies 0.6 Å off the site, and 2 H atoms have moved 1.2 to 1.4 Å away from the defect's site.", "At a charge of 0, DD-RSH-CAM leaves a force of 1.7 eV/Å, net of any in the perfect cell, on an atom, so that state might gain up to some tenths of an eV by relaxing. With self-interaction taken out, the study in r²SCAN traps an electron 2.31 eV from the conduction-band bottom, at a charge of 0. Methods can differ by half an eV or more on such a carrier, even on one structure.", "In the study in r²SCAN, the last electron at a charge of −1 is bound hardly more deeply, if at all, than one that traps itself in the perfect crystal, which gains 1.19 eV with its self-interaction avoided. So it may belong or pass to the host, and that charge may not be stable. In our tests on nine oxides of Zn, Cd or main-group metals, DD-RSH-CAM's gap was always wider than the measured one, by 0.7 eV on average. So this gap may be too wide, and levels may lie nearer one edge or both than is given."]}, "run_times": {"this_property": ["Our DFT code, r²SCAN DFPT permittivity and Born charges with their ground state (80 atoms, 18 k-points, further k-points of its own for the field's response): 82 s on 16 vCPUs (Intel Xeon).", "Our DFT code, RPA@r²SCAN dielectric matrix at one q-point with its ground state (80 atoms, 2 k-points, 3,106 empty bands, 100 eV screening cutoff): 7.5 min on 16 vCPUs (AMD EPYC).", "Our DFT code, DD-RSH-CAM single point (80 atoms, 8 k-points): 3.3 min on 32 vCPUs (Intel Xeon).", "Our DFT code, DD-RSH-CAM's screened stand-in single point with band energies (80 atoms, 8 k-points, bands at 2 k-points): 5.7 min on 32 vCPUs (Intel Xeon).", "Our DFT code, r²SCAN single point, 2 runs (80 atoms): 9 s (18 k-points) and 20 s (48 k-points) on 16 vCPUs (AMD EPYC).", "Our DFT code, r²SCAN single point with band energies, 3 runs (80 atoms): from 13 s (18 k-points, bands at 5 k-points) to 25 s (18 k-points, bands at 42 k-points) on 16 vCPUs (AMD EPYC), summing to 55 s.", "Our DFT code, HSE06 single point with band energies (80 atoms, 8 k-points, bands at 2 k-points): 2.9 min on 32 vCPUs (AMD EPYC).", "Our DFT code, r²SCAN DFPT Γ-point phonons, permittivity and Born charges with their ground state (80 atoms, 18 k-points, further k-points of its own for the field's response): 5.8 min on 16 vCPUs (AMD EPYC).", "pydefect, finite-size charge corrections, 34 runs: 2 to 4 s each on 4 vCPUs, summing to 96 s.", "Its runs, timed or not, include those on the perfect crystal, and the semilocal search for the defect's structures."]}}